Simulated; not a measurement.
{"formula": "NaCaTiCl6", "space_group": "C2/c", "property": "refractive index and optical absorption", "method": {"name": "r²SCAN+U+rVV10 by independent particles, moved to HSE06's gap, without excitons, local fields, phonons or spin–orbit coupling", "program": "dft", "known_error": "We have no test on magnets, and in our tests on 54 other crystals with direct gaps over 1.2 eV, it missed the refractive index measured below the gap by 3% on average."}, "notes": ["In a magnet one shift for all transitions is crude, and those within an ion's own shell, which colour many such crystals, are missing.", "The onsets share the error of HSE06's gap. In our tests on 44 magnetic insulators of 3d metals, HSE06 missed the measured gap, mostly an edge of absorption, by 0.7 eV on average, and was usually too wide.", "Coordinates of k are in the reciprocal axes of the conventional cell.", "The remaining notes are on the crystal's structure and ground state.", "The crystal's structure is within 0.1 Å of space group P-31c.", "In our tests on five chlorides and bromides, the gap in r²SCAN with a U was up to 1.5 eV too narrow.", "r²SCAN+U+rVV10 can choose the wrong magnetic order, or give one to a crystal that really has none.", "A U can give moments to a compound with one d electron that really has none, as it does the metal SrVO₃, and VO₂, whose ions really pair.", "With a U, an order of the d orbitals can distort a crystal far more than it really does."], "caution": "Some of these results are doubtful; see the notes after them.", "values": {"refractive_index_at_long_wavelengths": 1.75, "electronic_permittivity": 3.07, "refractive_index_at_589_nm": 1.79, "refractive_index_at_589_nm_by_polarisation": {"at 22° from c": 1.77, "at 22° from a": 1.79, "along b": 1.81}, "birefringence_at_long_wavelengths": 0.031, "birefringence_at_589_nm": 0.035, "abbe_number": null, "onset_of_direct_absorption_at_1_per_μm_eV": 2.89, "onset_above_band_gap_eV": 0.17, "onset_of_direct_absorption_at_10_per_μm_eV": 4.55, "direct_absorption_at_589_nm_per_μm": 0, "efficiency_of_an_ideal_solar_cell_0.5_μm_thick_by_direct_absorption_percent": 1.9}, "structure": {"cell": {"a": 6.657, "b": 11.451, "c": 11.809, "beta": 90.09}, "sites": [["Na", "4a", 0, 0, 0], ["Ca", "4e", 0, 0.3326, 0.25], ["Ti", "4e", 0, 0.6669, 0.25], ["Cl", "8f", 0.1471, 0.4839, 0.8704], ["Cl", "8f", 0.1531, 0.1853, 0.8703], ["Cl", "8f", 0.1984, 0.1678, 0.3699]], "relaxed_in": "r²SCAN+U+rVV10 (U = 1.4 eV on Ti)", "starting_structure": "a calculated one from the Alexandria database"}, "ground_state": {"method": "r²SCAN+U+rVV10", "program": "dft", "energy_above_hull_meV_per_atom": 6, "magnetic_order": "ferromagnetic", "kind_of_order_is_decided_in_this_method": false}, "notes_on_the_results": {"notes": ["Every transition is moved up by 0.99 eV, which makes the least direct gap 2.72 eV, as in HSE06. That is also its band gap.", "The transition across r²SCAN+U+rVV10's least direct gap, at the zone-boundary point k = (0, 1, 0), is forbidden or nearly so: its Kane energy 2|p|²/m is under 0.01 eV. The first transition at that point whose mean Kane energy is 1 eV or more lies 2.96 eV higher.", "Some polarisation reaches 1 per μm at 2.87 eV, but from 3.02 to 4.01 eV none does, and only at 4.50 eV do they all. The first polarisation lies along b and the last along b, 0° apart. In between, the strongest absorption falls back to 0.00 per μm, at 3.24 eV.", "Up to 10 eV, the mean ε₂, smoothed by 0.1 eV, has peaks of 1.6 at 5.2 eV, 2.4 at 7.1 eV and 3.0 at 8.3 eV.", "The mean index rises by 0.0307 from 656 to 486 nm, for an Abbe number of 25.7, which doesn't count, since the crystal absorbs at or near those wavelengths.", "Sunlight (AM1.5G) offers 3.8 mA/cm² above the band gap of 2.72 eV, of which a film 500 nm thick on a mirror, with no reflection at its front, absorbs 0.9. With only the radiative loss of a perfect absorber with that gap, a film's efficiency would be 1.9%.", "A weaker band lies below the main absorption, and the onset at 1 per μm may be either's.", "The remaining notes are on the crystal's structure and ground state.", "The crystal's relaxation began in space group P-31c with 18 atoms in the primitive cell, and didn't keep that symmetry.", "The magnetic order is undecided, since the lowest states are too close to rank with confidence."]}, "run_times": {"this_property": ["HSE06 single point with band energies (18 atoms, 24 k-points, bands at 2 k-points, spin-polarised): 55 s on 16 vCPUs (Intel Xeon).", "r²SCAN+U+rVV10 single point with independent-particle optics (18 atoms, 108 k-points, 176 bands, k·p interpolation between the k-points, spin-polarised): 1.7 min on 16 vCPUs (Intel Xeon).", "r²SCAN+U+rVV10 single point with independent-particle optics (18 atoms, 108 k-points, 1 k-point for the optics, 52 empty bands, spin-polarised): 1.7 min on 16 vCPUs (Intel Xeon).", "Together these used 70 vCPU-minutes."]}}